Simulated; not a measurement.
{"formula": "Zr3Ir5", "space_group": "Cmmm", "property": "orbital make-up of the electronic states", "method": {"name": "r²SCAN, with Löwdin's projections of the states", "program": "our DFT code", "known_error": "In our tests on 61 crystals, our DFT code and VASP agreed within 0.05 eV on a centre and 1 point on a share nine times in ten, but another choice of orbitals often changes a share by 10 to 60% of itself, and typically moves a centre by 0.1 eV, or by 0.3 for an early metal's d and 0.7 for a metal's p."}, "notes": ["Our DFT code projects the states on free atoms' orbitals, made orthogonal by Löwdin's method, and our own script averages over energy, so counts and shares are approximate.", "A shell's centre is the mean energy of the middle 80% of its filled states, over all its element's atoms, and its marks are the means around their 10% and 90% points. Its count includes its share of the bonds, so a formally empty shell has one too.", "Energies are from the Fermi level, and states are counted down to −12 eV, or −17 for Zr 4d. A shell may have gaps between its marks, so its centre is a mean and needn't be a level. Weight in a distant band can pull a mark far out, and the centre too.", "Densities of states are of both spins, and are converged to about 5%, except beside narrow peaks and in dips. Those at the Fermi level are averaged over about 0.1 eV, so beside a steep edge they take in its tail.", "The rest of the states lies in shells that aren't named, such as most elements' outer s, or in no orbital, as between the atoms. Most metals' empty p shells aren't projected on, so their neighbours' counts and shares take in part of that weight.", "These states are calculated without spin–orbit coupling, which would split Ir 5d."], "structure": {"cell": {"a": 7.512, "b": 8.376, "c": 4.238}, "sites": [["Zr", "2a", 0, 0, 0], ["Zr", "4j", 0, 0.2886, 0.5], ["Ir", "2b", 0.5, 0, 0], ["Ir", "4e", 0.25, 0.25, 0], ["Ir", "4h", 0.2242, 0, 0.5]], "relaxed_in": "r²SCAN", "starting_structure": "a calculated one from the Alexandria database"}, "values": {"filled_shells": {"Zr 4d": {"electrons_per_atom": 3.0, "centre_eV": -3.41, "lower_mark_eV": -5.6, "upper_mark_eV": -1.0}, "Ir 5d": {"electrons_per_atom": 8.0, "centre_eV": -3.15, "lower_mark_eV": -5.2, "upper_mark_eV": -1.2}}, "states_at_the_fermi_level_per_eV_per_atom": 0.42, "mean_states_per_eV_per_atom_in_ranges_from_the_fermi_level": {"−1.5 to 0 eV": 0.69, "−0.3 to 0 eV": 0.37, "0 to 0.3 eV": 0.46, "0 to 1.5 eV": 0.62}, "shares_at_the_fermi_level_percent": {"Ir 5d": 62, "Zr 4d": 22, "the rest": 16}, "states_at_the_fermi_level_per_eV_per_atom_of_its_element": {"Zr 4d": 0.25, "Ir 5d": 0.42}}, "ground_state": {"method": "r²SCAN", "program": "our DFT code", "energy_above_hull_meV_per_atom": 37, "magnetic_order": "none"}, "notes_on_the_results": {"notes": ["Within 1.5 eV of the Fermi level the density of states, per eV and atom and averaged over about 0.1 eV, is highest (1.16) at the lower end of that range. Within 1.5 eV of the Fermi level it is lowest (0.36) at −0.20 eV."]}, "run_times": {"this_property": ["Our DFT code, r²SCAN single point with density of states (8 atoms, 441 k-points, 2,304-point k-mesh for the density of states): 28 s on 16 vCPUs (Intel Xeon)."]}}